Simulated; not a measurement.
{"reaction": "InMe2Br → InMe2 + Br", "what": "Loss of Br from bromodimethylindium as a radical, in the gas", "ligands": {"Me": "methyl"}, "about": "Each species is calculated as one uncharged molecule in vacuum, in its lowest form found, whatever its form in a real solid, liquid or vapour. Molecules are chosen to fill series, and some have never been made.", "series": ["Loss of Br from MMe2Br as a radical, in the gas", "Loss of X from InMe2X as a radical, in the gas", "Loss of Br from InBrZ2 as a radical, in the gas"], "method": {"program": "The DFT code, in Gaussian basis sets, with all electrons and scalar relativity (X2C).", "structures": "Shapes, conformers and spins were searched with the learned potential OrbMol-v2. The lowest few of each spin were then relaxed in PBE0-D3(BJ), which also gave the harmonic vibrations. That used x2c-TZVPPall on C and H, and the energies' basis on other atoms.", "energies": "Single points on those structures, each with a search for lower electronic states, in x2c-TZVPPall (quadruple zeta from K on) with added diffuse functions, and with no counterpoise correction. Open shells are unrestricted, and so is a singlet where that lowers it. Each species has the spin that is lowest in ωB97M-V, which is the main method. ωB97M(2) is a double hybrid.", "CCSD(T)": "On restricted Hartree–Fock orbitals, in x2c-TZVPPall, plus MP2's change on going to x2c-QZVPPall with added diffuse functions. Hf to Hg instead have cc-pwCVTZ-PP and cc-pwCVQZ-PP, with core potentials. The valence is correlated, with any shells just under it, and the rest is frozen. It isn't extrapolated to a complete basis.", "thermal_terms": "An ideal gas at 1 bar, of rigid rotors with PBE0-D3(BJ)'s unscaled harmonic vibrations. The entropy of modes under about 100 cm⁻¹ is damped by Grimme's formula. Only one conformer counts, so entropies and free energies of floppy molecules are rough. All the methods share these terms, and the spin–orbit shift.", "charges_and_bond_orders": "Intrinsic charges and spin populations come from the DFT code's own form of intrinsic atomic orbitals, and bond orders are Wiberg–Mayer indices in similar orbitals.", "spin_orbit_coupling": "Its shift is that of self-consistent two-component PBE0, in a triple-zeta basis with spin–orbit core potentials on heavy atoms. A light degenerate radical has its first-order lowering instead, and a free F, Cl or Br atom has its hydride's shift plus that lowering (an atom's from the DFT code's built-in PBE atom)."}, "check_against_measurements": "This reaction counts as unchecked, as the check had too few cases like it. On 36 measured main-group bond enthalpies (nearly all to H, halogens or alkyls, and none of them to Ga or In), ωB97M-V is off by a mean of 10 kJ/mol (3.1%), and passes the marks that were set beforehand.", "check_of_the_search": "Of 139 random reactions that were searched again, with 2.5 times the effort and other random starts, 0 of 263 species and 2 of 32 saddles came out over 4 kJ/mol lower. The largest fall in a barrier was 41 kJ/mol (13%). The reaction enthalpies moved by a mean of 0.1 kJ/mol (0.04%). That leaves out 1 whose repeat hadn't ended.", "products_less_reactants": {"enthalpy_at_298_K_kJ_per_mol": {"ωB97M-V": 363.8, "PBE0-D3(BJ)": 366.6, "r²SCAN-D4": 367.4, "ωB97M(2)": 372.4, "CCSD(T)": 369.5}, "agreement": "The 5 values agree on its sign. They span 9 kJ/mol, or 2% of ωB97M-V's.", "its_parts_kJ_per_mol": {"ωB97M-V electronic energy": 384.5, "spin–orbit shift": -15.6, "PBE0-D3(BJ) zero-point energy": -7.0, "heating to 298 K": 1.9}, "PBE0-D3(BJ)_entropy_at_298_K_J_per_mol_K": 135, "ωB97M-V_Gibbs_energy_at_1_bar_kJ_per_mol": {"298 K": 324, "500 K": 295, "700 K": 267}, "D3(BJ)_dispersion's_part_of_PBE0's_value_kJ_per_mol": 4.9}, "the_broken_bond_in_PBE0-D3(BJ)": {"ligand": "Br", "distances_Å": {"In–Br": 2.512}, "bond_order": 0.91, "relaxed_force_constant_N_per_m": 148, "ligand's_intrinsic_charge_e": -0.39, "ligand's_Bader_charge_e": -0.61, "electronic_energy_to_part_the_unrelaxed_fragments_kJ_per_mol": 399, "their_relaxation_afterwards_kJ_per_mol": {"the rest": -13, "the ligand": 0}}, "ceilings_on_the_rate": {"method": "A rough ceiling, as no path was searched: the equilibrium constant, times the rate at which the two products would rejoin if every collision of hard spheres 5 Å across did so, and at most kT/h. A barrier to rejoining, a change of spin or the need to line up makes the real rate lower, perhaps by powers of ten. It's the forward rate alone, in the high-pressure limit, so a small molecule at a reactor's pressure can be far slower, and a surface far faster. The rates aren't checked against measurements, and an error of 10 kJ/mol changes one 8-fold at 300 °C. The methods share their entropies, whose error can be tenfold too, and isn't in the spread.", "200 °C": {"log10_of_the_rate_per_s": {"ωB97M-V": -23.3, "PBE0-D3(BJ)": -23.6, "r²SCAN-D4": -23.7, "ωB97M(2)": -24.3, "CCSD(T)": -23.9}, "spread_across_methods_in_powers_of_ten": 0.9, "in_ωB97M-V": {"set_by": "the products' parting", "ΔH_kJ_per_mol": 364, "log10_of_the_prefactor_of_exp(−ΔH/RT)_per_s": 16.9}}, "300 °C": {"log10_of_the_rate_per_s": {"ωB97M-V": -16.3, "PBE0-D3(BJ)": -16.6, "r²SCAN-D4": -16.6, "ωB97M(2)": -17.1, "CCSD(T)": -16.8}, "spread_across_methods_in_powers_of_ten": 0.8, "in_ωB97M-V": {"set_by": "the products' parting", "ΔH_kJ_per_mol": 364, "log10_of_the_prefactor_of_exp(−ΔH/RT)_per_s": 16.9}}, "400 °C": {"log10_of_the_rate_per_s": {"ωB97M-V": -11.4, "PBE0-D3(BJ)": -11.6, "r²SCAN-D4": -11.7, "ωB97M(2)": -12.0, "CCSD(T)": -11.8}, "spread_across_methods_in_powers_of_ten": 0.7, "in_ωB97M-V": {"set_by": "the products' parting", "ΔH_kJ_per_mol": 364, "log10_of_the_prefactor_of_exp(−ΔH/RT)_per_s": 16.8}}}, "species": [{"species": "InMe2Br", "name": "bromodimethylindium", "formula": "C2H6BrIn", "spin": "singlet", "starts_relaxed": {"by the learned potential": 16, "by DFT, until clearly higher": 1}, "in_PBE0-D3(BJ)": {"bonds_to_the_centre": [{"ligand": "Me", "count": 2, "distances_Å": {"In–C": 2.137}, "bond_order": 0.86, "relaxed_force_constant_N_per_m": 199, "ligand's_intrinsic_charge_e": -0.28}, {"ligand": "Br", "count": 1, "distances_Å": {"In–Br": 2.512}, "bond_order": 0.91, "relaxed_force_constant_N_per_m": 148, "ligand's_intrinsic_charge_e": -0.39}], "angles_degrees": {"Br–In–C": [110, 111], "C–In–C": [139]}, "centre's_charge_e": {"intrinsic": 0.95, "Bader": 1.28}, "dipole_moment_D": 3.72, "highest_filled_level_eV": -7.34, "orbital_gap_eV": 6.06, "zero_point_energy_kJ_per_mol": 188.2, "entropy_at_298_K_J_per_mol_K": 380, "strongest_harmonic_infrared_bands_[cm⁻¹,km/mol]": [[231, 33], [540, 34], [732, 35], [754, 88], [3063, 14]], "atoms_Å": "In 0.000 0.000 0.000; C 0.760 0.521 -1.928; H 0.554 -0.299 -2.617; H 1.841 0.642 -1.856; H 0.314 1.438 -2.307; C -1.408 0.735 1.429; H -1.861 1.673 1.112; H -2.185 -0.016 1.570; H -0.896 0.879 2.380; Br 1.083 -2.106 0.837"}}, {"species": "InMe2", "name": "dimethylindium", "formula": "C2H6In", "spin": "doublet", "⟨S²⟩_in_ωB97M-V": 0.754, "starts_relaxed": {"by the learned potential": 16, "by DFT, until clearly higher": 1}, "in_PBE0-D3(BJ)": {"bonds_to_the_centre": [{"ligand": "Me", "count": 2, "distances_Å": {"In–C": 2.196}, "bond_order": 0.87, "relaxed_force_constant_N_per_m": 154, "ligand's_intrinsic_charge_e": -0.31}], "angles_degrees": {"C–In–C": [118]}, "centre's_charge_e": {"intrinsic": 0.63, "Bader": 0.77}, "centre's_intrinsic_spin_population": 0.71, "dipole_moment_D": 0.25, "highest_filled_level_eV": -4.88, "orbital_gap_eV": 2.68, "zero_point_energy_kJ_per_mol": 181.3, "entropy_at_298_K_J_per_mol_K": 340, "strongest_harmonic_infrared_bands_[cm⁻¹,km/mol]": [[467, 48], [718, 47], [3043, 39], [3134, 24], [3164, 14]], "atoms_Å": "In 0.000 0.000 0.000; C 1.225 0.946 -1.559; H 1.843 1.720 -1.097; H 1.878 0.186 -1.992; H 0.613 1.384 -2.345; C 0.968 -0.555 1.892; H 0.259 -0.539 2.718; H 1.372 -1.564 1.794; H 1.788 0.138 2.093"}}, {"species": "Br", "name": "bromine atom", "formula": "Br", "smiles": "[Br]", "spin": "doublet", "⟨S²⟩_in_ωB97M-V": 0.752}], "run_times": ["search over shapes, conformers and spins, with the learned potential OrbMol-v2, 2 runs (9 to 10 atoms): 20 to 23 s each on 4 vCPUs (AMD EPYC, Intel Xeon).", "PBE0-D3(BJ) relaxations and vibrations, in the DFT code, 3 runs (1 to 10 atoms): 7 to 104 s each on 4 vCPUs (AMD EPYC, Intel Xeon).", "single points in four functionals, with PBE0's charges and bond orders, in the DFT code, 3 runs (1 to 10 atoms): 12 to 77 s each on 4 vCPUs (AMD EPYC, Intel Xeon).", "PBE0 single points without and with spin–orbit coupling, in the DFT code, 3 runs (2 to 10 atoms): 3 to 22 s each on 4 vCPUs (AMD EPYC).", "CCSD(T) in a triple-zeta basis, and MP2 in a quadruple-zeta one, in the DFT code (10 atoms): 45 s on 16 vCPUs (AMD EPYC).", "CCSD(T) in a triple-zeta basis, and MP2 in a quadruple-zeta one, in the DFT code (9 atoms): 49 s on 8 vCPUs (AMD EPYC).", "CCSD(T) in a triple-zeta basis, and MP2 in a quadruple-zeta one, in the DFT code (1 atoms): 4 s on 4 vCPUs (AMD EPYC).", "PBE0-D3(BJ) single points of the two unrelaxed fragments, in the DFT code (9 atoms): 5 s on 4 vCPUs (AMD EPYC)."]}